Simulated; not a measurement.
{"formula": "RbBi2", "space_group": "Fd-3m", "property": "sound speeds, the Debye temperature, and rough estimates of the thermal conductivity", "method": {"name": "Christoffel's equation for sound, starting from the crystal as relaxed in MS2", "program": "VASP 6.6.1", "run_in": "MS2", "by_quantity": ["Debye temperature, longitudinal speed of sound, transverse speed of sound: MS2, from the elastic constants"], "in_general": "The elastic constants, from strained cells in the ground state's own method, give the speeds and the Debye temperature. Cahill's model gives the conductivity of a glass, and Slack's formula a rough one for the crystal, with no scattering calculated and the anharmonicity guessed from Poisson's ratio. In our test on 51 measured crystals, with r²SCAN's elastic constants, Slack's was typically off by a factor of 2.6, either way. The ground state's own program gives the stresses. Our own scripts fit the elastic constants to them, and apply the published formulas."}, "structure": {"origin_choice": 2, "cell": {"a": 9.494}, "sites": [["Rb", "8a", 0.125, 0.125, 0.125], ["Bi", "16d", 0.5, 0.5, 0.5]], "relaxed_in": "MS2", "starting_structure": "a calculated one from the Materials Project"}, "values": {"longitudinal_sound_speed_of_a_polycrystal_in_km/s": 2.51, "shear_sound_speed_of_a_polycrystal_in_km/s": 1.2, "Debye_mean_of_the_sound_speeds_in_km/s": 1.35, "highest_sound_speed_in_any_direction_in_km/s": 2.52, "lowest_sound_speed_in_any_direction_in_km/s": 1.19, "acoustic_impedance_of_a_polycrystal_in_MRayl": 19.6, "Debye_temperature_from_the_elastic_constants_in_K": 122, "least_lattice_thermal_conductivity_at_300_K_by_Cahill's_model_in_W/(m_K)": 0.25, "lattice_thermal_conductivity_at_300_K_by_Slack's_formula_in_W/(m_K)": null}, "notes_on_the_results": {"notes": ["Sound, from the elastic constants by VASP's MS2: in a polycrystal 2.51 km/s lengthwise and 1.20 in shear, from a bulk modulus of 34.1 GPa, a shear modulus of 11.3 GPa and a density of 7.81 g/cm³. Its acoustic impedance is 19.6 MRayl.", "The three waves' speeds in km/s are 2.52, 1.19 and 1.19 along a. Over all directions they range from 1.19 to 2.52.", "Debye temperature: 122 K, from a mean speed of 1.35 km/s, which is over the single crystal's directions and weights the slowest waves most.", "Cahill's model gives 0.25 W/(m K) at 300 K for the conductivity that its lattice would have as a glass, which is roughly the least that it could have.", "In MS2 it is a metal, whose electrons carry and scatter heat, so Slack's estimate is left out."]}, "run_times": {"this_calculation": ["The learned potential PET-OMat, finite-difference Hessian to precondition DFT's relaxation, 2 runs (6 atoms): 13 s each on 4 vCPUs (AMD EPYC).", "VASP, MS2 relaxation in a fixed cell for the elastic constants (6 atoms, 10×10×10 k-mesh, 2 steps): 9.3 min on 32 vCPUs (AMD EPYC).", "VASP, MS2 relaxation in a fixed cell for the elastic constants (6 atoms, 10×10×10 k-mesh, 2 steps): 9.0 min on 16 vCPUs (Intel Xeon).", "Together these used 7.4 vCPU-hours."]}}